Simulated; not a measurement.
{"formula": "V3W", "space_group": "Cmcm", "property": "orbital make-up of the electronic states", "method": {"name": "r²SCAN, with Löwdin's projections of the states", "program": "our DFT code", "known_error": "In our tests on 61 crystals, our DFT code and VASP agreed within 0.05 eV on a centre and 1 point on a share nine times in ten, but another choice of orbitals often changes a share by 10 to 60% of itself, and typically moves a centre by 0.1 eV, or by 0.3 for an early metal's d and 0.7 for a metal's p."}, "notes": ["Our DFT code projects the states on free atoms' orbitals, made orthogonal by Löwdin's method, and our own script averages over energy, so counts and shares are approximate.", "A shell's centre is the mean energy of the middle 80% of its filled states, over all its element's atoms, and its marks are the means around their 10% and 90% points. Its count includes its share of the bonds, so a formally empty shell has one too.", "Energies are from the Fermi level, and states are counted down to −17 eV. A shell may have gaps between its marks, so its centre is a mean and needn't be a level. Weight in a distant band can pull a mark far out, and the centre too.", "Densities of states are of both spins, and are converged to about 5%, except beside narrow peaks and in dips. Those at the Fermi level are averaged over about 0.1 eV, so beside a steep edge they take in its tail.", "The rest of the states lies in shells that aren't named, such as most elements' outer s, or in no orbital, as between the atoms. Most metals' empty p shells aren't projected on, so their neighbours' counts and shares take in part of that weight.", "These states are calculated without spin–orbit coupling, which would split W 5d.", "The remaining notes are on the crystal's structure and ground state.", "r²SCAN can give a metal moments that are too large, or that the real one lacks, and can choose the wrong order."], "structure": {"cell": {"a": 6.067, "b": 8.563, "c": 4.3}, "sites": [["V", "4c", 0, 0.1213, 0.25], ["V", "8g", 0.2495, 0.8755, 0.25], ["W", "4c", 0, 0.6275, 0.25]], "relaxed_in": "r²SCAN", "starting_structure": "a calculated one from the Alexandria database"}, "values": {"filled_shells": {"V 3d": {"electrons_per_atom": 3.9, "centre_eV": -1.5, "lower_mark_eV": -3.4, "upper_mark_eV": -0.3}, "W 5d": {"electrons_per_atom": 5.1, "centre_eV": -2.19, "lower_mark_eV": -3.8, "upper_mark_eV": -0.6}}, "states_at_the_fermi_level_per_eV_per_atom": 1.07, "mean_states_per_eV_per_atom_in_ranges_from_the_fermi_level": {"−1.5 to 0 eV": 1.52, "−0.3 to 0 eV": 1.23, "0 to 0.3 eV": 1.05, "0 to 1.5 eV": 0.66}, "shares_at_the_fermi_level_percent": {"V 3d": 77, "W 5d": 10, "the rest": 13}, "states_at_the_fermi_level_per_eV_per_atom_of_its_element": {"V 3d": 1.1, "W 5d": 0.41}}, "ground_state": {"method": "r²SCAN", "program": "our DFT code", "energy_above_hull_meV_per_atom": 3, "magnetic_order": "antiferromagnetic"}, "notes_on_the_results": {"notes": ["Within 1.5 eV of the Fermi level the density of states, per eV and atom and averaged over about 0.1 eV, is highest (1.86) at −0.60 eV. It stays above half of that from −2.08 to +0.28 eV, which reaches beyond those 1.5 eV. Within 1.5 eV of the Fermi level it is lowest (0.40) at +0.80 eV."]}, "run_times": {"this_property": ["Our DFT code, r²SCAN single point with density of states (16 atoms, 192 k-points, 1,320-point k-mesh for the density of states, spin-polarised): 4.0 min on 16 vCPUs (Intel Xeon)."]}}